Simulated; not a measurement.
{"formula": "CaNi2Ge", "space_group": "P6_3/mmc", "property": "Bader charges", "method": {"name": "r²SCAN, with Bader's analysis of the density", "program": "our DFT code", "known_error": "In our tests on over 100 crystals, our DFT code's and VASP's mean charges of an element differed by 0.01 e in the median, and by about 0.3 e at most, in perchlorates, where our DFT code's match a calculation with all the electrons."}, "notes": ["A Bader charge is not an oxidation state: in a salt it's usually smaller, and in an alloy it also counts how the atoms share the space.", "Our own script averages the atoms' charges, and gives any maximum of the density on a bond between two like atoms of a non-metal or metalloid to those atoms.", "Electrons between the atoms, as in an electride, count as an atom's unless the density has a maximum there."], "values": {"mean_charges_e": {"Ca": 1.4, "Ni": -0.49, "Ge": -0.41}, "mean_basin_volumes_Å3": {"Ca": 14.5, "Ni": 17.0, "Ge": 21.2}}, "structure": {"cell": {"a": 4.055, "c": 9.782}, "sites": [["Ca", "2c", "1/3", "2/3", 0.25], ["Ni", "4f", "1/3", "2/3", 0.5377], ["Ge", "2a", 0, 0, 0]], "relaxed_in": "r²SCAN", "starting_structure": "a calculated one from the Open Quantum Materials Database"}, "ground_state": {"method": "r²SCAN", "program": "our DFT code", "energy_above_hull_meV_per_atom": 1, "magnetic_order": "none"}, "run_times": {"this_property": ["Our DFT code, r²SCAN single point with Bader charges (8 atoms, 720 k-points): 20 s on 4 vCPUs (AMD EPYC)."]}}